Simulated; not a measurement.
{"formula": "UPd2Al3", "space_group": "P6/mmm", "property": "optical response and colour of a metal", "method": {"name": "r²SCAN", "program": "dft", "known_error": "In our tests on 21 metals, its reflectance near 633 nm missed the measured one by 4 percentage points in the median, but by 19 to 28 in copper, TiN and AuAl₂, and in an earlier test by 38 in VN."}, "notes": ["The spectrum is that of independent particles, without local fields or spin–orbit coupling. The free electrons' damping isn't calculated, but taken as 0.1 eV. The transitions between bands are smeared by 0.1 eV, and their lifetimes, which would smooth peaks and dips, are left out.", "A reflectance is a flat surface's at normal incidence, and the colour is that of its mirror reflection in daylight. They and ε are means over polarisations. The film is free-standing and has that mean ε, and the sunlight is AM1.5G. The sphere is far smaller than the wavelength, and a value for a range is a mean over photon energy.", "These are the figures of the magnetic order that is given, and can change much with that order. The plasma energy and colour can be far off if the moments are false. Correlation, which makes the electrons of a narrow f band heavier, is left out, so the real plasma energies are probably lower. r²SCAN misplaces the f levels of uranium, so the transitions from or to them are unreliable.", "The lowest plasmon is taken as the first energy at which ε₁ rises through zero with an ε₂ under 2, or under 5 if that zero is sharp. The strongest peak of energy loss can lie far higher. Over 8 eV ε₁ often grazes zero, so the plasmon can be many eV wide, and another zero could have counted. Its energy hasn't been tested against measurement.", "The remaining notes are on the crystal's structure and ground state.", "A partly filled 5f shell has several states in r²SCAN, and a calculation can end in one that is up to 0.1 eV per atom above the lowest, with another gap and another ranking of the magnetic orders. In our tests, r²SCAN's volumes for metals with moments on uranium ran from 4% too small to 7% too large.", "DFT can miss strong correlation in the 5f bands of uranium, so the real states at the Fermi level may be quite different.", "r²SCAN can give a metal moments that are too large, or that the real one lacks, and can choose the wrong order."], "caution": "The crystal's structure or ground state is in some doubt; see the notes after the results.", "values": {"unscreened_plasma_energy_of_free_electrons_eV": 3.84, "least_unscreened_plasma_energy_over_polarisations_eV": 3.43, "polarisation_of_plasmon_and_onset": "along c", "lowest_plasmon_eV": 15.53, "interband_onset_eV": null, "reflectance_percent": {"450 nm": 40, "550 nm": 53, "633 nm": 55, "650 nm": 56}, "permittivity_at_633_nm": {"ε1": -1.9, "ε2": 15}, "interband_ε2": {"0.5 eV": 42, "0.75 eV": 38, "1 eV": 46, "1.25 eV": 39, "1.5 eV": 25, "2 eV": 16, "3 eV": 12, "5 eV": 10}, "plasmonic_quality_−ε1/ε2_at_633_nm": 0.12, "colour_CIELAB": {"L*": 77, "a*": -1, "b*": 11, "C*": 11}, "sunlight_absorbed_by_an_opaque_piece_percent": 42, "daylight_through_a_10_nm_film_percent": 30, "width_of_hyperbolic_range_eV": 0.0, "absorption_of_a_small_sphere_in_water_um2_per_um3": {"400 to 700 nm": 19, "700 to 1350 nm": 5.0}, "mean_interband_ε2_from_800_to_2500_nm": 39}, "measured": ["Measured: plasma energy 5.46 eV (Optical reflectivity)."], "structure": {"cell": {"a": 5.376, "c": 4.236}, "sites": [["U", "1a", 0, 0, 0], ["Pd", "2c", "1/3", "2/3", 0], ["Al", "3g", 0.5, 0, 0.5]], "relaxed_in": "r²SCAN", "starting_structure": "a calculated one from the Materials Project"}, "ground_state": {"method": "r²SCAN", "program": "dft", "energy_above_hull_meV_per_atom": 0, "magnetic_order": "antiferromagnetic"}, "notes_on_the_results": {"notes": ["The free electrons' plasma energy is 3.84 eV (3.4 across c and 4.6 along c). The plasmon is given for light polarised along c, where the crystal conducts best. That polarisation's ε₁ first rises through zero at 1.56 eV, but with an ε₂ of 18 that is too damped to count as a plasmon. The lowest zero that is sharp, or has little loss, is the plasmon at 15.53 eV.", "Up to 8 eV, the mean ε₂ of the transitions between bands has a local peak of 46 at 1.0 eV. For light polarised along c, the ε₂ of the transitions between bands is already over 1 at 0.3 eV, the lowest energy that is looked at, so no onset is given. A clear window, in which it stays under 1 just above the plasmon, is looked for only where the plasmon lies under 5 eV.", "At 633 nm, by axis, ε is −6.1 + 14i across c and 6.6 + 18i along c. Depending on the polarisation, it reflects 58% across c and 48% along c, a contrast of 11 points by the unrounded values.", "The absorption of a small sphere of it in water has no strong, clear peak between 0.5 and 5 eV, but rises to 50 μm² per μm³ by 5 eV. The sphere's plasmon needs ε₁ near −3.5 and a small ε₂.", "From 0.49 eV to 1.11 eV, ε₁ is negative for one polarisation and positive for another, and that is the widest of several such stretches. But to count as hyperbolic it has to be larger in size than ε₂ in both, and no such range is 0.05 eV wide. Within that stretch it comes nearest at 0.80 eV, where ε is 16 + 50i across c and −12 + 27i along c.", "The remaining notes are on the crystal's structure and ground state.", "The ground state's moments on uranium are the spins alone, without the orbital moments that spin–orbit coupling brings. The real moments on uranium, and their order, may be quite different, and in many such metals they vanish.", "Spin–orbit coupling takes the ground state's density of states at the Fermi level from 0.31 to 0.40 per eV per atom."]}, "run_times": {"this_property": ["r²SCAN single point with independent-particle optics (12 atoms, 486 k-points, 107 empty bands, spin-polarised): 30 min on 16 vCPUs (AMD EPYC)."]}}